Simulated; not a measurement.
{"formula": "Ra2TaMoO6", "space_group": "Fm-3m", "property": "electric field gradients and quadrupole couplings", "method": {"name": "r²SCAN+U (U = 2.7 eV on Mo)", "program": "dft", "known_error": "In our tests on 74 crystals, none a known magnet or with a U, 83 quadrupole couplings lay typically 10% from the measured ones, but small ones can be far off, and in four salts with nearly degenerate d orbitals Fe's Mössbauer splittings were mostly 1.6 to 3 times too large."}, "notes": ["The gradients are for atoms at rest. Vzz is the tensor's principal value of largest size. A coupling is the size of eQVzz/h, for the isotope's tabulated quadrupole moment Q (Stone, IAEA, INDC(NDS)-0833, 2021).", "Spin–orbit coupling is left out, which can move the gradients at and beside Ta. In our tests it moved some heavy elements' by next to nothing, and Bi's in Bi₂Se₃ by over half.", "We haven't compared a gradient at Ra with measurement, so the known error doesn't cover it.", "The gradients are those of the magnetic state, whose order, uneven filling of the orbitals or slight distortion can give a site a gradient or an asymmetry that the structure's symmetry forbids. Where it makes a site's atoms differ, the largest is given. An NQR line leaves out the hyperfine field of that order, which would split it.", "The remaining notes are on the crystal's structure and ground state.", "Nearly all the compounds of Ra from which the hull is built are copies of like elements' compounds, so a missing competing phase is likelier than usual.", "The gap in r²SCAN+U may be too narrow, but a U on Mo or W can also open a gap in a crystal that is really a metal.", "r²SCAN+U can choose the wrong magnetic order, or give one to a crystal that really has none."], "caution": "The crystal's structure or ground state is in some doubt; see the notes after the results.", "values": {"sites": {"Ra": {"Vzz_1e21_V_per_m2": -0.02, "asymmetry": 0.0}, "Ta": {"Vzz_1e21_V_per_m2": -0.113, "asymmetry": 0.0, "isotope": "181Ta", "quadrupole_coupling_size_MHz": 8.67, "highest_NQR_line_MHz": 1.86}, "Mo": {"Vzz_1e21_V_per_m2": -0.103, "asymmetry": 0.0, "isotope": "95Mo", "quadrupole_coupling_size_MHz": 0.055, "highest_NQR_line_MHz": 0.017}, "O": {"Vzz_1e21_V_per_m2": 4.13, "asymmetry": 0.04, "Vzz_axis": "along ⟨100⟩ (along its bonds to Mo and Ta)", "isotope": "17O", "quadrupole_coupling_size_MHz": 2.56, "highest_NQR_line_MHz": 0.767}}}, "structure": {"cell": {"a": 8.325}, "sites": [["Ra", "8c", 0.25, 0.25, 0.25], ["Ta", "4a", 0, 0, 0], ["Mo", "4b", 0.5, 0.5, 0.5], ["O", "24e", 0.241, 0, 0]], "relaxed_in": "r²SCAN+U (U = 2.7 eV on Mo)", "starting_structure": "a guess, made by putting other elements into another crystal's structure, with its cell estimated from like compounds, by learned potentials and a fit to DFT's volumes"}, "ground_state": {"method": "r²SCAN+U", "program": "dft", "energy_above_hull_meV_per_atom": 0, "magnetic_order": "antiferromagnetic"}, "notes_on_the_results": {"notes": ["Among the atoms of O, Vzz lies along 3 different directions.", "By Löwdin's projections, O's p orbital along the axis of Vzz holds 1.60 electrons, and the two across it 1.69 each on average. These counts move charge from anions to cations, so they compare only between sites with like neighbours, and to about 0.03 electron. In our tests an imbalance of under 0.2 electron followed the gradient poorly.", "The remaining notes are on the crystal's structure and ground state.", "The lowest calculated mixture of competing phases rests on the fitted energy of Mo, with which that metal's compounds are usually off by 0.1 eV for each of its atoms, and seldom by over 0.3. Alloys and other metal-rich compounds of Mo are left out in r²SCAN+U, and one of them might lower the mixture."]}, "run_times": {"this_property": ["r²SCAN+U single point with electric field gradients (20 atoms, 150 k-points, spin-polarised): 13 s on 16 vCPUs (Intel Xeon).", "r²SCAN+U single point (20 atoms, 150 k-points, spin-polarised): 26 s on 16 vCPUs (Intel Xeon).", "Together these used 10 vCPU-minutes."]}}